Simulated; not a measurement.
{"subject": "2H-MoSe₂ with F on 1% of the Se sites (3.2×10²⁰ cm⁻³)", "series": ["Dopants on 1% of the Se sites of 2H-MoSe₂ (3.2×10²⁰ cm⁻³)", "F on Se in 2H-MoSe₂"], "host": {"name": "2H-MoSe₂", "space_group": "P6_3/mmc", "conventional_vectors_ang": {"a": [3.305, 0.0, 0.0], "b": [-1.653, 2.863, 0.0], "c": [0.0, 0.0, 13.093]}, "about": "Its lattice was relaxed beforehand in our DFT code, with r²SCAN+rVV10. It's the bulk layered crystal, and not a monolayer. Where the cell has several layers, only one holds a dopant.", "conduction_edge_at": "0.54 of the way from Γ to K", "valence_edge_at": "Γ"}, "cell": {"about": "One neutral dopant in a periodic cell with the undoped lattice, so the dopants form an ordered array, all of them substitutional, with no pairs, clusters or compensating defects. It doesn't show whether so much can be dissolved, or how much of it would be active in a real sample. In particular, one neutral dopant can't form a negative DX centre by taking another's electron.", "formula": "Mo50Se99F", "nearest_dopants_apart_ang": 13.1, "vectors_ang": [[0.0, 0.0, -13.093], [8.263, -14.313, 0.0], [-16.527, 0.0, 0.0]]}, "structure": {"method": "r²SCAN+rVV10 in VASP 6.6.1 (our patched build), on a k-mesh of 2×2×2, shifted off Γ, with our own optimiser. PBEsol first relaxed 6 starts with no symmetry in a cell of 72 atoms: the dopant on its site, with its neighbours moved out or in, with a bond broken in either of two ways, and shaken. r²SCAN+rVV10 then relaxed the lowest few there, each with the symmetry that it nearly had, and the best once more with no symmetry and a bond stretched. The lowest, and up to three others that might be lower at this concentration, were then relaxed in this cell. A form with less symmetry is taken only if it's lower by about 0.03 eV. In r²SCAN+rVV10, a dopant whose valence differs from the replaced atom's began with a moment, and unless one is given lost it, or was lower without it. A hybrid's own relaxation, which wasn't run, might trap a carrier that this leaves free.", "site": "Se site, beside 3 Mo", "point_group": "m", "keeps_the_site's_symmetry": false, "dopant's_move_ang": 0.48, "bonds_ang": ["Mo 2.164", "Mo 2.164", "Mo 2.675"], "moment_bohr_magnetons": 1.0, "the_replaced_atom's_bonds_ang": ["Mo 2.530", "Mo 2.530", "Mo 2.530"], "atoms_near_the_dopant_ang": ["F 0.000 0.000 0.000", "Mo 1.605 -0.669 1.288", "Mo -1.605 -0.669 1.288", "Mo 0.000 2.267 1.420", "Se 0.000 0.311 2.976", "Se 1.635 -2.553 -0.383", "Se -1.635 -2.553 -0.383", "Se -3.240 0.287 -0.381", "Se 3.241 0.287 -0.381", "Se -1.606 3.102 -0.345", "Se 1.606 3.102 -0.345", "Mo 0.000 -3.513 1.286", "Se 1.647 -0.668 -3.602", "Se -1.647 -0.668 -3.602", "Mo -3.285 2.180 1.289", "Mo 3.285 2.180 1.289"], "other_forms": [{"energy_over_it_eV": 0.2, "site": "Se site, beside 3 Mo", "point_group": "3m", "keeps_the_site's_symmetry": true, "dopant's_move_ang": 0.39, "bonds_ang": ["Mo 2.273", "Mo 2.273", "Mo 2.273"], "moment_bohr_magnetons": 0.99}], "notes": ["Another site or form lies close, and the other methods might prefer it."]}, "lattice_strain": {"method": "r²SCAN+rVV10 in VASP 6.6.1 (our patched build): the doped cell's stress, less the undoped cell's and corrected for the plane waves' cutoff and the forces left on its atoms, over the host's stiffness. This is the strain that would free the cell, to first order, averaged over the dopant's orientations. It includes the free carriers' own effect. The bands below are at the undoped lattice, and the gap's further change is the undoped host's under this strain, in r²SCAN+rVV10.", "known_error": "Against measured lattices, for 17 dopants in Si, Ge, diamond, GaAs, GaSb and two oxides, the median error in the strain over the dopants' density was 0.25 Å³, or 9%, with every sign right, which passed our check. In those oxides, Nb's in SrTiO₃ was 1% too large, and Sn's in In₂O₃ 37% too small. It has no layered host.", "mean_linear_strain_percent": -0.054, "by_axis_percent": {"across c": -0.081, "along c": -0.001}, "linear_strain_over_the_dopants'_density_ang3": -1.68, "gap's_further_change_eV": 0.001}, "bands": {"method": "Each method is a self-consistent run in VASP 6.6.1 (our patched build) on the structure above, with a Gaussian smearing of 0.08 eV and no spin–orbit coupling. Our own script unfolds its orbitals by projecting them on the host's Bloch states. A doped cell's band edge is where most of the weight of the host's edge state has gone, so the dopant's own states may lie in the gap beyond it. Where the dopant splits degenerate states, an edge or valley is the mean of those that fold onto one k-point of the cell. Changes are from the same cell with no dopant, and an edge's own shift is against the mean potential at the cores of the host's atoms beyond the dopant's neighbours. A share on an atom is that of the weight within all the atoms' spheres. Carriers count as free where over half of their orbital (or 35%, if that gives a whole number of them) lies on the host's few states nearest the edge, or nearly all on its nearest dozen, and the edge itself holds some. Two filled orbitals that share one such state evenly count as one. The plane waves reach 430 eV, with the PAW files F, Mo_sv and Se_GW. The array folds host states near the conduction edge onto each other, and the dopant's self-consistent potential mixes them. The scattering potential is the root-mean-square matrix element between those that first become nearly level, about 0.00 eV from the edge and 0.76 Å⁻¹ apart, times the cell's volume. Where a second band is nearly level at the same wavevector, the mean includes the element with it too, which may be zero by symmetry. In the Born approximation the rate of scattering between them goes as its square. It isn't a mobility, and says nothing of scattering between other states. It's left out where the dopant mixes them strongly with further levels. Levels are from the doped cell's valence edge, and their ranges are over the k-points that were run. The dopant's own are the states with over a quarter of their weight on it, within the energies that were looked at.", "known_error": "Which of a dopant's carriers are bound, and its own levels, weren't checked against measurements, and one dopant in a cell can't be a mixture of charge states. Mo on 6.25% of In₂O₃'s In sites has no free electrons here in HSE06, though measured Mo-doped films have 2 to 5×10²⁰ cm⁻³. In our tests on F in ZnO and Al in Si, a cutoff of 620 eV with finer grids moved the meta-GGAs' change of gap, Fermi level and mass by at most 1%. For Al in 54 atoms of Si, a finer k-mesh moved HSE06's by 3%, 1% and under 1%. The array's shape matters. For 147 dopants in two shapes of cell, scaled to one concentration, r²SCAN's change of gap differed by a median of 0.012 eV (28% of it), and for one in ten by over 0.04 eV, or more than its own size. ", "r²SCAN, a meta-GGA": {"k_mesh": "2×2×2, shifted off Γ", "spin": "It was started with a moment, and the array's moments are all parallel. An edge's level is the two spins' mean.", "outcome": "It gives no free carriers.", "moment_bohr_magnetons": {"cell": 1.0, "in_the_dopant's_sphere": 0.04, "in_its_neighbours'": 0.91}, "undoped_gap_eV": 0.998, "gap_change_eV": 0.003, "conduction_edge": {"shift_eV": 0.001, "weight_kept_percent": 92, "on_the_dopant_percent": 0.7, "minority_spin_over_majority_eV": 0.0}, "valence_edge": {"shift_eV": -0.002, "weight_kept_percent": 99, "on_the_dopant_percent": 0.1, "minority_spin_over_majority_eV": 0.008}, "gap_between_the_cell's_filled_and_empty_bands_at_the_k_points_run_eV": 0.661, "next_valleys": [{"band": "conduction", "at": "0.25 of the way from K to H", "from_the_edge_when_undoped_eV": 0.179, "change_eV": -0.026}, {"band": "valence", "at": "K", "from_the_edge_when_undoped_eV": 0.322, "change_eV": 0.002}], "conduction_band_at_the_level_that_one_electron_for_each_dopant_would_reach": {"slope_over_the_undoped_band's": 0.96, "with_only_the_seven_nearest_put_down_to_the_array": 0.95, "with_the_array's_own_slowing": 0.87, "weight_kept_percent": 95, "on_the_dopant_percent": 0.4, "on_the_replaced_atom_when_undoped_percent": 0.2}, "scattering_potential_for_electrons_eV_ang3": 23.0, "impurity_bands_in_the_gap": [{"spin": "majority", "mean_eV": 0.33, "range_eV": [0.32, 0.33], "filled_percent": 100, "on_the_dopant_percent": 5, "on_its_neighbours_percent": 62, "can_hold_electrons": 1}], "energies_looked_at_eV": [-1.2, 1.8], "notes": ["The cell's own gap is narrower than that between these edges, since other states lie between them."]}, "TASK, a meta-GGA made for band gaps": {"k_mesh": "2×2×2, shifted off Γ", "spin": "It was started with a moment, and the array's moments are all parallel. An edge's level is the two spins' mean.", "outcome": "It gives no free carriers.", "moment_bohr_magnetons": {"cell": 1.0, "in_the_dopant's_sphere": 0.04, "in_its_neighbours'": 1.07}, "undoped_gap_eV": 1.223, "gap_change_eV": -0.001, "conduction_edge": {"shift_eV": -0.003, "weight_kept_percent": 88, "on_the_dopant_percent": 0.8, "split_in_the_majority_spin_between": [{"shift_eV": -0.005, "weight_percent": 87}, {"shift_eV": 0.092, "weight_percent": 8}], "minority_spin_over_majority_eV": 0.005}, "valence_edge": {"shift_eV": -0.002, "weight_kept_percent": 99, "on_the_dopant_percent": 0.1, "minority_spin_over_majority_eV": 0.012}, "gap_between_the_cell's_filled_and_empty_bands_at_the_k_points_run_eV": 0.77, "next_valleys": [{"band": "conduction", "at": "0.25 of the way from K to H", "from_the_edge_when_undoped_eV": 0.033, "change_eV": -0.022}, {"band": "valence", "at": "K", "from_the_edge_when_undoped_eV": 0.329, "change_eV": 0.002}], "impurity_bands_in_the_gap": [{"spin": "majority", "mean_eV": 0.4, "range_eV": [0.39, 0.4], "filled_percent": 100, "on_the_dopant_percent": 5, "on_its_neighbours_percent": 63, "can_hold_electrons": 1}], "energies_looked_at_eV": [-1.2, 1.9], "notes": ["The cell's own gap is narrower than that between these edges, since other states lie between them."]}, "LAK, a meta-GGA made for gaps and bonding": {"k_mesh": "2×2×2, shifted off Γ", "spin": "It was started with a moment, and the array's moments are all parallel. An edge's level is the two spins' mean.", "outcome": "It gives no free carriers.", "moment_bohr_magnetons": {"cell": 1.0, "in_the_dopant's_sphere": 0.04, "in_its_neighbours'": 1.01}, "undoped_gap_eV": 1.063, "gap_change_eV": 0.002, "conduction_edge": {"shift_eV": -0.001, "weight_kept_percent": 90, "on_the_dopant_percent": 0.6, "minority_spin_over_majority_eV": 0.001}, "valence_edge": {"shift_eV": -0.003, "weight_kept_percent": 99, "on_the_dopant_percent": 0.1, "minority_spin_over_majority_eV": 0.009}, "gap_between_the_cell's_filled_and_empty_bands_at_the_k_points_run_eV": 0.796, "next_valleys": [{"band": "conduction", "at": "0.25 of the way from K to H", "from_the_edge_when_undoped_eV": 0.172, "change_eV": -0.025}, {"band": "valence", "at": "K", "from_the_edge_when_undoped_eV": 0.313, "change_eV": 0.002}], "conduction_band_at_the_level_that_one_electron_for_each_dopant_would_reach": {"slope_over_the_undoped_band's": 0.95, "with_only_the_seven_nearest_put_down_to_the_array": 0.95, "with_the_array's_own_slowing": 0.92, "weight_kept_percent": 95, "on_the_dopant_percent": 0.3, "on_the_replaced_atom_when_undoped_percent": 0.2}, "scattering_potential_for_electrons_eV_ang3": 25.0, "impurity_bands_in_the_gap": [{"spin": "majority", "mean_eV": 0.25, "range_eV": [0.25, 0.26], "filled_percent": 100, "on_the_dopant_percent": 5, "on_its_neighbours_percent": 60, "can_hold_electrons": 1}], "energies_looked_at_eV": [-1.2, 1.8], "notes": ["The cell's own gap is narrower than that between these edges, since other states lie between them."]}, "no_result": {"HSE06": "It wasn't run in this cell."}, "agreement": "The methods agree on the number of free carriers. At the undoped lattice the gap changes by no more than 0.01 eV in r²SCAN, TASK and LAK."}, "run_times": ["PBEsol relaxation of a doped cell in VASP, 6 runs (72 atoms): 378 to 768 s each on 16 vCPUs (AMD EPYC, Intel Xeon).", "r²SCAN+rVV10 relaxation of a doped cell in VASP, 5 runs (72 to 150 atoms): 1,688 to 6,443 s each on 32 vCPUs (AMD EPYC).", "r²SCAN bands of the doped cell in VASP (150 atoms): 4,685 s on 32 vCPUs (AMD EPYC).", "r²SCAN bands of the undoped cell in VASP (150 atoms): 2,991 s on 32 vCPUs (AMD EPYC).", "TASK bands of the doped cell in VASP (150 atoms): 6,691 s on 32 vCPUs (AMD EPYC).", "TASK bands of the undoped cell in VASP (150 atoms): 2,230 s on 32 vCPUs (Intel Xeon).", "LAK bands of the doped cell in VASP (150 atoms): 4,675 s on 32 vCPUs (Intel Xeon).", "LAK bands of the undoped cell in VASP (150 atoms): 3,004 s on 32 vCPUs (AMD EPYC).", "r²SCAN+rVV10 stress of the doped cell in VASP (150 atoms): 11,255 s on 32 vCPUs (Intel Xeon).", "r²SCAN+rVV10 stress of the undoped cell in VASP (150 atoms): 1,811 s on 32 vCPUs (Intel Xeon)."]}